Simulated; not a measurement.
{"formula": "Sr3Mn2WO9", "space_group": "P-3m1", "property": "phonon spectrum", "method": {"name": "harmonic phonons by finite displacements in r²SCAN+U", "program": "Our DFT code for the forces and phonopy 4.13 for the interpolation, with our own scripts for the force constants and sums", "known_error": "In our tests of r²SCAN, 11 of 136 crystals with a measured structure had an imaginary mode, and in 7 crystals whose lowest mode was at 20i to 73i cm⁻¹, VASP's lay within 9 cm⁻¹ of it."}, "notes": ["The force constants are from frozen waves at 4 distinct wavevectors, on a superlattice that is at least 11 Å across.", "The electrons are smeared by 0.15 eV, which weakens any anomaly that comes from the Fermi surface.", "The zone's boundary is listed only where a wave doubles the cell.", "r²SCAN can invent an imaginary mode in a magnetic metal: in our test it gave a stable ferromagnet (hcp Co) a large one, in two programs.", "The k-points can move a metal's low modes far: in our tests a denser mesh raised one by half in one metal, and made a large imaginary one real in another.", "The dispersion's lines are in the reciprocal axes of the conventional cell, and run from Γ up to the wave that doubles the primitive cell. A point with * is interpolated, which is least sure for the lowest branches, and can make a real mode imaginary.", "A negative frequency is an imaginary one.", "The values leave out spin–orbit coupling.", "The remaining notes are on the crystal's structure and ground state.", "r²SCAN+U can choose the wrong magnetic order, or give one to a crystal that really has none."], "caution": "Some of these results are doubtful; see the notes after them.", "values": {"has_imaginary_modes": true, "most_imaginary_frequency_cm-1": -97, "most_imaginary_at": "A", "highest_frequency_cm-1": 870, "optical_frequencies_at_gamma_cm-1": [72, 72, 85, 89, 89, 111, 113, 113, 116, 117, 121, 121, 123, 137, 137, 190, 243, 247, 247, 280, 280, 284, 284, 290, 319, 328, 328, 328, 370, 370, 399, 399, 428, 428, 430, 450, 611, 611, 619, 619, 626, 868], "frequencies_at_zone_boundary_cm-1": {"A": [-97, -97, -92, 72, 72, 72, 72, 112, 123, 123, 124, 124, 125, 140, 141, 151, 151, 189, 205, 214, 252, 252, 293, 293, 305, 305, 333, 335, 335, 342, 348, 348, 413, 419, 419, 427, 432, 432, 471, 581, 581, 640, 640, 695, 865], "M": [-69, 78, 87, 91, 100, 102, 102, 107, 117, 125, 127, 129, 153, 156, 172, 186, 188, 194, 227, 236, 253, 274, 276, 283, 287, 300, 323, 325, 356, 362, 391, 392, 399, 405, 416, 432, 436, 451, 465, 575, 589, 631, 640, 667, 854], "L": [75, 83, 89, 93, 96, 101, 105, 117, 118, 120, 128, 132, 153, 155, 172, 173, 177, 179, 253, 254, 266, 269, 278, 281, 285, 291, 294, 348, 348, 354, 366, 400, 405, 406, 409, 432, 435, 459, 460, 593, 601, 625, 627, 667, 853]}, "dispersion_cm-1": {"(ζ, 0, 0)": {"ζ = 0": [0, 0, 0, 72, 72, 85, 89, 89, 111, 113, 113, 116, 117, 121, 121, 123, 137, 137, 190, 243, 247, 247, 280, 280, 284, 284, 290, 319, 328, 328, 328, 370, 370, 399, 399, 428, 428, 430, 450, 611, 611, 619, 619, 626, 868], "ζ = 1/4*": [-36, 50, 62, 97, 102, 106, 109, 110, 112, 119, 120, 122, 127, 133, 141, 148, 177, 182, 217, 235, 246, 263, 264, 284, 297, 309, 312, 316, 342, 359, 363, 378, 379, 406, 409, 421, 427, 450, 456, 567, 583, 620, 638, 659, 863], "ζ = 1/2": [-69, 78, 87, 91, 100, 102, 102, 107, 117, 125, 127, 129, 153, 156, 172, 186, 188, 194, 227, 236, 253, 274, 276, 283, 287, 300, 323, 325, 356, 362, 391, 392, 399, 405, 416, 432, 436, 451, 465, 575, 589, 631, 640, 667, 854]}, "(ζ, ζ, 0)": {"ζ = 0": [0, 0, 0, 72, 72, 85, 89, 89, 111, 113, 113, 116, 117, 121, 121, 123, 137, 137, 190, 243, 247, 247, 280, 280, 284, 284, 290, 319, 328, 328, 328, 370, 370, 399, 399, 428, 428, 430, 450, 611, 611, 619, 619, 626, 868], "ζ = 1/3*": [49, 89, 89, 93, 93, 103, 104, 118, 118, 121, 121, 130, 146, 146, 154, 182, 200, 200, 240, 240, 245, 257, 257, 277, 302, 324, 324, 361, 364, 364, 372, 372, 372, 394, 423, 423, 450, 457, 457, 607, 607, 622, 658, 658, 850], "ζ = 1/2": [-69, 78, 87, 91, 100, 102, 102, 107, 117, 125, 127, 129, 153, 156, 172, 186, 188, 194, 227, 236, 253, 274, 276, 283, 287, 300, 323, 325, 356, 362, 391, 392, 399, 405, 416, 432, 436, 451, 465, 575, 589, 631, 640, 667, 854]}, "(0, 0, ζ)": {"ζ = 0": [0, 0, 0, 72, 72, 85, 89, 89, 111, 113, 113, 116, 117, 121, 121, 123, 137, 137, 190, 243, 247, 247, 280, 280, 284, 284, 290, 319, 328, 328, 328, 370, 370, 399, 399, 428, 428, 430, 450, 611, 611, 619, 619, 626, 868], "ζ = 1/4*": [-59, -58, -58, 42, 42, 82, 89, 89, 112, 119, 119, 122, 122, 123, 145, 145, 145, 167, 202, 234, 251, 251, 287, 287, 292, 292, 324, 331, 331, 334, 360, 362, 362, 407, 407, 426, 430, 430, 460, 593, 593, 633, 633, 655, 870], "ζ = 1/2": [-97, -97, -92, 72, 72, 72, 72, 112, 123, 123, 124, 124, 125, 140, 141, 151, 151, 189, 205, 214, 252, 252, 293, 293, 305, 305, 333, 335, 335, 342, 348, 348, 413, 419, 419, 427, 432, 432, 471, 581, 581, 640, 640, 695, 865]}}, "density_of_states": {"bin_width_cm-1": 50, "percent_of_modes": [1, 10, 20, 8, 6, 10, 9, 8, 11, 4, 0, 4, 5, 2, 0, 0, 0, 2], "percent_imaginary": 1.2}, "mean_frequency_cm-1": null, "zero_point_energy_meV_per_atom": null, "vibrational_entropy_J_per_K_mol_atoms": null, "isochoric_heat_capacity_J_per_K_mol_atoms": null}, "structure": {"cell": {"a": 5.564, "c": 6.859}, "sites": [["Sr", "1a", 0, 0, 0], ["Sr", "2d", "1/3", "2/3", 0.3132], ["Mn", "2d", "1/3", "2/3", 0.8415], ["W", "1b", 0, 0, 0.5], ["O", "3e", 0.5, 0, 0], ["O", "6i", 0.162, 0.838, 0.6608]], "relaxed_in": "r²SCAN+U (U = 1.7 eV on Mn and 3 eV on W)", "starting_structure": "a calculated one from the Alexandria database"}, "ground_state": {"method": "r²SCAN+U", "program": "our DFT code", "energy_above_hull_meV_per_atom": 0, "magnetic_order": "ferromagnetic", "kind_of_order_is_decided_in_this_method": false}, "notes_on_the_results": {"notes": ["The imaginary modes weren't calculated again with more k-points, although too few can make one where the bands are steep.", "There are imaginary modes at 2 of the 4 wavevectors that were calculated. The lowest calculated mode is 97i cm⁻¹ at A. It has 100% of its kinetic energy on O. O moves furthest. So the crystal, as calculated, would distort at 0 K, unless zero-point motion prevents it. Heat can make such a structure stable, which harmonic phonons can't show.", "The sums over the modes don't count as values, since they need every mode to be real. With every imaginary mode, which is 1.2% of all, taken as a real one of the same size, the sums over the zone give a mean frequency of 297 cm⁻¹, a zero-point energy of 55.2 meV per atom, and at 298 K an entropy of 24.0 and a heat capacity of 20.5 J/(K·mol of atoms). The lowest gap in the spectrum runs from 471 to 558 cm⁻¹.", "It's calculated as a metal, without LO–TO splitting, so if the real crystal has a gap, the top of each band of modes may be too low.", "The forces are those of its calculated ferromagnetic order at 0 K.", "The remaining notes are on the crystal's structure and ground state.", "The Mn ions lie on a symmetry axis and, by a rough count from the net moment, may have their d level partly filled, and no run started from a Jahn–Teller distortion that alternates from ion to ion. So r²SCAN+U could have missed a gap that needs such a distortion, or an order of the orbitals or charges.", "The crystal comes out as a metal with its U, which suits insulators: a U favours moments, and an order of charges or orbitals that would open a gap can be missed."]}, "run_times": {"this_property": ["Our DFT code, r²SCAN+U single point, 57 runs (spin-polarised): from 15 s (15 atoms, 288 k-points) to 1.9 min (30 atoms, 144 k-points) on 16 vCPUs (AMD EPYC), summing to 74 min.", "phonopy, phonon spectrum and thermal properties from given force constants (15 atoms): 1 s on 4 vCPUs (AMD EPYC).", "phonopy, phonon density of states from given force constants (15 atoms): 1 s on 4 vCPUs (AMD EPYC).", "phonopy, phonon dispersion from given force constants (15 atoms): 1 s on 4 vCPUs (AMD EPYC).", "Together these used 20 vCPU-hours."]}}